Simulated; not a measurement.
{"formula": "Sc2Te3", "space_group": "Fddd", "property": "point defect", "of": {"defect": "Sc vacancy", "site": ["Sc", "16g", 0.125, 0.125, 0.3746]}, "method": {"name": "r²SCAN+rVV10 supercell at one k-point, searched from several starting structures in PBEsol, corrected for its size, and set against HSE06's band edges, with the energies of the states that are stable or nearly so from a larger supercell of 120 atoms", "program": "VASP 6.6.1, with our DFT code for the band edges and the permittivity, and pydefect 0.10.1 for the correction", "known_error": "This sort of defect wasn't checked systematically, but donors' levels deeper than 0.1 eV were 0.4 eV from measured ones on average, and anion vacancies' 0.6 eV; formation energies were 0.5 eV off for Schottky and Frenkel pairs, nearly all in halides, and a like calculation of neutral oxygen vacancies was 0.8 eV off; those tests had no larger supercell."}, "notes": ["At a charge of −1 or above, the vacancy's holes can bond the anions around it in many ways. So further starting structures brought those anions together, or moved one towards the empty site. The most promising new structures, if any, were also relaxed in r²SCAN+rVV10, and count where it finds them clearly lower. A still lower one isn't ruled out.", "An element's sites are numbered in the order in which the structure lists them.", "The remaining notes are on the crystal's structure and ground state.", "With spin–orbit coupling a gap in r²SCAN+rVV10 is usually too narrow, so it needn't be nearer the real one than the gap without."], "caution": "Some of these results are doubtful; see the notes after them.", "structure": {"origin_choice": 2, "cell": {"a": 8.255, "b": 11.661, "c": 24.681}, "sites": [["Sc", "16g", 0.125, 0.125, 0.0428], ["Sc", "16g", 0.125, 0.125, 0.3746], ["Te", "16e", 0.378, 0.125, 0.125], ["Te", "32h", 0.1247, 0.3749, 0.5419]], "relaxed_in": "r²SCAN+rVV10", "starting_structure": "a measured one from the Crystallography Open Database"}, "values": {"host_band_gap_eV": 0.6, "stable_charges": [0, -1, -2, -3], "transition_levels": [{"charges": "0/-1", "above_valence_band_eV": 0.01, "below_conduction_band_eV": 0.59, "kind": "shallow acceptor"}, {"charges": "-1/-2", "above_valence_band_eV": 0.03, "below_conduction_band_eV": 0.57, "kind": "shallow acceptor"}, {"charges": "-2/-3", "above_valence_band_eV": 0.07, "below_conduction_band_eV": 0.53, "kind": "shallow acceptor"}], "formation_energy_with_fermi_level_at_valence_band_top_eV": {"0": 1.7, "-1": 1.71, "-2": 1.74, "-3": 1.81}, "formation_energy_with_fermi_level_in_mid_gap_eV": 0.91, "growth_for_these_energies": {"favours_the_defect": "most", "chemical_potentials_from_elements_at_0_K_eV": {"Sc": -3.6}, "in_equilibrium_with": ["elemental Te"]}, "opposite_growth": {"chemical_potentials_from_elements_at_0_K_eV": {"Sc": -1.72}, "in_equilibrium_with": ["solid Sc₃Te₄ (structure by analogy)"], "adds_to_formation_energy_eV": 1.88}}, "ground_state": {"method": "r²SCAN+rVV10", "program": "our DFT code", "energy_above_hull_meV_per_atom": 0, "magnetic_order": "none"}, "notes_on_the_results": {"notes": ["Charges from +1 to −3 were calculated, in a supercell of 60 atoms whose images lie 11.7 Å apart. There, at one mean-value k-point, away from Γ, VASP relaxed 54 defect structures with PBEsol, and then, with r²SCAN+rVV10, the best at each charge that the defect held. A relaxation stops, often at its first step in the second functional, once it is predicted to gain under 4 meV more in the first or 8 meV in the second, and that gain is counted. One that runs out of steps may have up to 50 meV left. The size correction (after Kumagai and Oba) uses a static permittivity of 22 to 23 by axis, from our DFT code's perturbation theory with r²SCAN. That functional gives this crystal a direct gap of only 0.26 eV, so the permittivity is a rough one, from a coarse k-mesh that avoids the points of high symmetry. Each of two sites of Sc had its own search through the charges. The numbers here are for the site Sc2, on which the defect costs least in r²SCAN+rVV10, to within 0.1 eV, in mid-gap.", "Aligned by the mean electrostatic potential, HSE06's valence-band top lies 0.14 eV below r²SCAN+rVV10's, and its conduction-band bottom 0.22 eV above r²SCAN+rVV10's, whose gap is 0.24 eV with the supercell's settings. Spin–orbit coupling is left out, and may narrow that gap by up to a few tenths of an eV. Unless it is said below, a deep level stays put while those edges move, so its depth changes by that edge's shift.", "With r²SCAN+rVV10, VASP also relaxed the states that are stable or nearly so in a larger supercell, of 120 atoms whose images lie 16.0 Å apart, and corrected them likewise. That changed their energies by +0.19 eV at −1 and +0.02 eV at −3. The results include those changes, while the structures and any other state's energy are the first cell's. Counting from the valence-band top, the first cell alone gave (0/−1) shallow, under 0.01 eV from the valence-band top by a hydrogen-like model; (−1/−2) shallow, about 0.031 eV from the valence-band top by a hydrogen-like model; (−2/−3) shallow, about 0.07 eV from the valence-band top by a hydrogen-like model.", "The level (0/−1) is shallow: no deeper state of its hole was found by a search that began in PBEsol, and a hydrogen-like model with a calculated band mass of 0.28 free-electron masses binds it by under 0.01 eV. The level (−1/−2) is shallow: no deeper state of its hole was found by a search that began in PBEsol, and a hydrogen-like model with a calculated band mass of 0.28 free-electron masses binds it by roughly 0.031 eV. The level (−2/−3) is shallow: no deeper state of its hole was found by a search that began in PBEsol, and a hydrogen-like model with a calculated band mass of 0.28 free-electron masses binds it by roughly 0.07 eV.", "At a charge of −3, its 6 nearest Te (at first 2.91 Å away) move by under 0.05 Å on average.", "At a charge of −1 it or the atoms near it can rearrange, but the best such structure that was found misses being stable by 0.20 eV where it comes nearest: its 6 nearest Te (at first 2.91 Å away) move by up to 0.2 Å outwards and 0.7 Å inwards, and two Te have formed a bond of 2.90 Å.", "The levels on the other site are only for information, and are from r²SCAN+rVV10's energies in the first supercell, counted from HSE06's valence-band top. On Sc1 it costs 0.38 eV more in mid-gap, and has (0/−1) shallow, under 0.01 eV from the valence-band top by a hydrogen-like model; (−1/−3) at 0.18 eV.", "With the Fermi level at the valence-band top, the formation energy is 2.06 eV at a charge of +1. By these runs that charge is never stable, and in a larger cell the defect may not keep it.", "Another form of this crystal is 1 meV per atom lower, so this one may be unstable to a distortion that this supercell can't hold.", "The remaining notes are on the crystal's structure and ground state.", "In r²SCAN+rVV10, a gap as narrow as this crystal's is often half the real one, or less."]}, "run_times": {"this_property": ["Our DFT code, r²SCAN single point (20 atoms, 25 k-points): 12 s on 4 vCPUs (AMD EPYC).", "Our DFT code, r²SCAN single point (20 atoms, 96 k-points): 12 s on 16 vCPUs (AMD EPYC).", "Our DFT code, r²SCAN single point with band energies, 2 runs (20 atoms, 48 k-points): 14 s (bands at 18 k-points) and 26 s (bands at 63 k-points) on 16 vCPUs (AMD EPYC).", "Our DFT code, HSE06 single point with band energies, 2 runs (20 atoms, 32 k-points): 2.6 min (bands at 4 k-points) and 3.7 min (bands at 1 k-point) on 32 vCPUs (AMD EPYC).", "Our DFT code, r²SCAN single point with band energies (20 atoms, 32 k-points, bands at 4 k-points): 3 s on one H100 GPU.", "Our DFT code, r²SCAN DFPT permittivity and Born charges with their ground state (20 atoms, 15 k-points): 76 s on one H100 GPU.", "Our DFT code, r²SCAN DFPT Γ-point phonons with their ground state (20 atoms, 15 k-points): 39 min on 16 vCPUs (AMD EPYC).", "pydefect, finite-size charge corrections, 58 runs: 2 to 3 s each on 4 vCPUs, summing to 2.2 min.", "Its runs, timed or not, include those on the perfect crystal, and any on an element, but not those behind its hull of competing phases."]}}